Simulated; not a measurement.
{"formula": "MgSn2Br6", "space_group": "C2/m", "property": "Bader charges", "method": {"name": "r²SCAN+rVV10, with Bader's analysis of the density", "program": "our DFT code", "known_error": "In our tests on over 100 crystals, our DFT code's and VASP's mean charges of an element differed by 0.01 e in the median, and by about 0.3 e at most, in perchlorates, where our DFT code's match a calculation with all the electrons."}, "notes": ["Sites are numbered by element in the order of the structure's list, and are given only where an element's atoms differ by 0.05 e or more.", "A Bader charge is not an oxidation state: in a salt it's usually smaller, and in an alloy it also counts how the atoms share the space.", "Our own script averages the atoms' charges, and gives any maximum of the density on a bond between two like atoms of a non-metal or metalloid to those atoms.", "The values leave out spin–orbit coupling.", "The remaining notes are on the crystal's structure and ground state.", "The gap of a halide in r²SCAN+rVV10 is typically 25 to 35% too narrow, by our tests."], "caution": "The crystal's structure or ground state is in some doubt; see the notes after the results.", "structure": {"cell": {"a": 14.892, "b": 4.075, "c": 8.73, "beta": 88.87}, "sites": [["Mg", "2a", 0, 0, 0], ["Sn", "4i", 0.3816, 0, 0.6287], ["Br", "4i", -0.0347, 0, 0.2946], ["Br", "4i", 0.2472, 0, 0.3173], ["Br", "4i", 0.3807, 0, 0.9536]], "relaxed_in": "r²SCAN+rVV10", "starting_structure": "a calculated one from the Alexandria database"}, "values": {"mean_charges_e": {"Mg": 1.71, "Sn": 1.18, "Br": -0.68}, "charges_of_unlike_sites_e": {"Br1": -0.73, "Br2": -0.57, "Br3": -0.73}, "mean_basin_volumes_Å3": {"Mg": 6.1, "Sn": 23.5, "Br": 35.2}}, "ground_state": {"method": "r²SCAN+rVV10", "program": "our DFT code", "energy_above_hull_meV_per_atom": 16, "magnetic_order": "none"}, "notes_on_the_results": {"notes": ["The remaining notes are on the crystal's structure and ground state.", "The crystal's relaxation moved far from the starting structure."]}, "run_times": {"this_property": ["Our DFT code, r²SCAN+rVV10 single point with Bader charges (9 atoms, 162 k-points): 11 s on 16 vCPUs (Intel Xeon)."]}}